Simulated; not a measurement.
{"formula": "CrTi2S6", "space_group": "C2/m", "property": "orbital make-up of the electronic states", "method": {"name": "r²SCAN+rVV10, with Löwdin's projections of the states", "program": "our DFT code", "known_error": "In our tests on 61 crystals, our DFT code and VASP agreed within 0.05 eV on a centre and 1 point on a share nine times in ten, but another choice of orbitals often changes a share by 10 to 60% of itself, and typically moves a centre by 0.1 eV, or by 0.3 for an early metal's d and 0.7 for a metal's p."}, "notes": ["Our DFT code projects the states on free atoms' orbitals, made orthogonal by Löwdin's method, and our own script averages over energy, so counts and shares are approximate.", "A shell's centre is the mean energy of the middle 80% of its filled states, over all its element's atoms, and its marks are the means around their 10% and 90% points. Its count includes its share of the bonds, so a formally empty shell has one too.", "Energies are from the Fermi level, and states are counted down to −17 eV. A shell may have gaps between its marks, so its centre is a mean and needn't be a level. Weight in a distant band can pull a mark far out, and the centre too.", "Densities of states are of both spins, and are converged to about 5%, except beside narrow peaks and in dips. Those at the Fermi level are averaged over about 0.1 eV, so beside a steep edge they take in its tail.", "The rest of the states lies in shells that aren't named, such as most elements' outer s, or in no orbital, as between the atoms. Most metals' empty p shells aren't projected on, so their neighbours' counts and shares take in part of that weight.", "The remaining notes are on the crystal's structure and ground state.", "Without a U, r²SCAN+rVV10 can turn an insulating sulfide or selenide with moments into a metal, as r²SCAN did GaV₄S₈ in our tests, though most such metals had no gap in HSE06 either.", "r²SCAN+rVV10 can give a metal moments that are too large, or that the real one lacks, and can choose the wrong order."], "caution": "The crystal's structure or ground state is in some doubt; see the notes after the results.", "values": {"filled_shells": {"Cr 3d": {"electrons_per_atom": 4.8, "centre_eV": -2.15, "lower_mark_eV": -5.6, "upper_mark_eV": -0.4}, "Ti 3d": {"electrons_per_atom": 2.6, "centre_eV": null, "lower_mark_eV": null, "upper_mark_eV": -1.1}, "S 3p": {"electrons_per_atom": 4.5, "centre_eV": -2.61, "lower_mark_eV": -4.4, "upper_mark_eV": -0.8}}, "states_at_the_fermi_level_per_eV_per_atom": 0.27, "mean_states_per_eV_per_atom_in_ranges_from_the_fermi_level": {"−1.5 to 0 eV": 0.7, "−0.3 to 0 eV": 0.43, "0 to 0.3 eV": 0.22, "0 to 1.5 eV": 0.24}, "shares_at_the_fermi_level_percent": {"S 3p": 74, "Cr 3d": 16, "Ti 3d": 7, "the rest": 3}, "states_at_the_fermi_level_per_eV_per_atom_of_its_element": {"Cr 3d": 0.39, "Ti 3d": 0.09, "S 3p": 0.3}}, "structure": {"cell": {"a": 15.277, "b": 3.379, "c": 7.028, "beta": 108}, "sites": [["Cr", "2a", 0, 0, 0], ["Ti", "4i", 0.338, 0, 0.6728], ["S", "4i", 0.1628, 0, 0.0844], ["S", "4i", 0.169, 0, 0.5775], ["S", "4i", 0.5, 0, 0.7615]], "relaxed_in": "r²SCAN+rVV10", "starting_structure": "a calculated one from the Alexandria database"}, "ground_state": {"method": "r²SCAN+rVV10", "program": "our DFT code", "energy_above_hull_meV_per_atom": 63, "magnetic_order": "ferromagnetic", "kind_of_order_is_decided_in_this_method": false}, "notes_on_the_results": {"notes": ["Part of Ti 3d lies far down, among the s bands, which pull its lower mark down to −7.9 eV, and can pull its centre too, which comes out at −2.87 eV, so neither is given as a value.", "Within 1.5 eV of the Fermi level the density of states, per eV and atom and averaged over about 0.1 eV, is highest (0.94) at the lower end of that range. Within 1.5 eV of the Fermi level it is lowest (0.024) at +0.70 eV.", "The remaining notes are on the crystal's structure and ground state.", "The magnetic order is undecided, since the lowest states are too close to rank with confidence."]}, "run_times": {"this_property": ["Our DFT code, r²SCAN+rVV10 single point with density of states, 2 runs (9 atoms, 4,000-point k-mesh for the density of states, spin-polarised): 2.7 min (726 k-points) and 2.8 min (2,048 k-points) on 16 vCPUs (AMD EPYC)."]}}